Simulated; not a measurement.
{"formula": "La2OSe2", "space_group": "Ibam", "property": "refractive index and optical absorption", "method": {"name": "r²SCAN by independent particles, moved to HSE06's gap, without excitons, local fields, phonons or spin–orbit coupling", "program": "dft", "known_error": "In our tests on 54 crystals with direct gaps over 1.2 eV, it missed the refractive index measured below the gap by 3% on average, while Abbe numbers were about a quarter too high, and absorption near the edge was often only half the measured."}, "notes": ["r²SCAN misplaces the f levels of La, so the transitions from or to them are unreliable.", "The onsets share the error of HSE06's gap. In our tests on 150 semiconductors to which it gave 1 to 4 eV, HSE06 missed the measured gap by 0.3 eV on average, and was up to about 1 eV too narrow in ionic ones.", "Coordinates of k are in the reciprocal axes of the conventional cell.", "The remaining notes are on the crystal's structure and ground state.", "The gap in r²SCAN is typically 20 to 30% too narrow, by our tests."], "caution": "Some of these results are doubtful; see the notes after them.", "structure": {"cell": {"a": 6.611, "b": 12.179, "c": 6.087}, "sites": [["La", "8j", 0.2017, 0.1052, 0], ["O", "4a", 0, 0, 0.25], ["Se", "8j", 0.1684, 0.3542, 0]], "relaxed_in": "r²SCAN", "starting_structure": "a calculated one from the Alexandria database"}, "values": {"refractive_index_at_long_wavelengths": 2.52, "electronic_permittivity": 6.34, "refractive_index_at_589_nm": 2.7, "refractive_index_at_589_nm_by_polarisation": {"along a": 2.64, "along b": 2.77, "along c": 2.68}, "birefringence_at_long_wavelengths": 0.087, "birefringence_at_589_nm": 0.131, "abbe_number": null, "onset_of_direct_absorption_at_1_per_μm_eV": 2.65, "onset_above_band_gap_eV": 1.14, "onset_of_direct_absorption_at_10_per_μm_eV": 3.65, "direct_absorption_at_589_nm_per_μm": 0.19, "efficiency_of_an_ideal_solar_cell_0.5_μm_thick_by_direct_absorption_percent": 8.2}, "ground_state": {"method": "r²SCAN", "program": "dft", "energy_above_hull_meV_per_atom": 6, "magnetic_order": "none"}, "notes_on_the_results": {"notes": ["Every transition is moved up by 0.38 eV, which makes the least direct gap 1.82 eV, as in HSE06. The band gap in HSE06 is 1.51 eV, and without phonons nothing is absorbed between the two.", "The transition across r²SCAN's least direct gap, at the zone-boundary point k = (0, 1, 0), is weak: its Kane energy 2|p|²/m is 0.09 eV, as a mean over polarisations (0.26 along a, 0.00 along b and 0.00 along c). The first transition at that point whose mean Kane energy is 1 eV or more lies 0.83 eV higher.", "Direct absorption that is under 1 per μm, but can still matter in a thick piece, begins at the least direct gap of 1.82 eV.", "Some polarisation reaches 1 per μm at 2.62 eV, and at 3.32 eV all of them do, a spread of 0.70 eV. By axis, it is first reached at 3.32 eV along a, 2.62 eV along b and 2.64 eV along c.", "Up to 9 eV, the mean ε₂, smoothed by 0.1 eV, has peaks of 10 at 4.6 eV and 9.0 at 6.5 eV.", "Light of 589 nm lies above the direct gap, so the index there is the real part of a complex one, which we haven't tested and which can change fast with the wavelength. The mean index rises by 0.1629 from 656 to 486 nm, for an Abbe number of 10.4, which doesn't count, since the crystal absorbs at or near those wavelengths.", "Sunlight (AM1.5G) offers 28.6 mA/cm² above the band gap of 1.51 eV, of which a film 500 nm thick on a mirror, with no reflection at its front, absorbs 7.5 by direct transitions. With only the radiative loss of a perfect absorber with that gap, a film's efficiency would be 8.2%. With so indirect a gap a real film also absorbs with a phonon's help, as silicon does, and could be far more efficient.", "Spin–orbit coupling, which is left out, narrows the band gap by 0.12 eV, but hardly changes the least direct one.", "The remaining notes are on the crystal's structure and ground state.", "The crystal lies 6 meV per atom above another structure of this formula, one from the Materials Project in space group P2_1/c."]}, "run_times": {"this_property": ["HSE06 single point with band energies (10 atoms, 75 k-points, bands at 3 k-points): 25 s on 16 vCPUs (AMD EPYC).", "r²SCAN single point with independent-particle optics (10 atoms, 75 k-points, 154 bands, k·p interpolation between the k-points): 61 s on 4 vCPUs (AMD EPYC).", "r²SCAN single point with independent-particle optics (10 atoms, 75 k-points, 1 k-point for the optics, 64 empty bands): 14 s on 4 vCPUs (AMD EPYC).", "Together these used 12 vCPU-minutes."]}}